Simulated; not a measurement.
{"formula": "Ba4GeSiS8", "space_group": "Pmc2_1", "property": "effective masses", "method": {"name": "r²SCAN+rVV10 without spin–orbit coupling or phonons, as the bare bands' conductivity masses, averaged over each edge's carriers at 300 K", "program": "The DFT code and BoltzTraP2 26.3.1", "known_error": "In our tests against HSE06 with spin–orbit coupling, r²SCAN's mean masses were 8% off for the electrons of 12 semiconductors and 13% off for the holes of nine, which were mostly too light."}, "notes": ["A carrier's mass is the harmonic mean over directions.", "The distance to the next band is the least at one k-point, among the states within 0.1 eV of the edge.", "The remaining notes are on the crystal's structure and ground state.", "The gap in r²SCAN+rVV10 is typically 20 to 30% too narrow, by our tests."], "structure": {"cell": {"a": 6.797, "b": 12.151, "c": 8.944}, "sites": [["Ba", "2a", 0, 0.0796, 0], ["Ba", "2a", 0, 0.3285, 0.3545], ["Ba", "2b", 0.5, 0.1569, 0.6138], ["Ba", "2b", 0.5, 0.4207, 0.9607], ["Ge", "2a", 0, 0.3256, 0.7518], ["Si", "2b", 0.5, 0.1742, 0.2118], ["S", "2a", 0, 0.1539, 0.6685], ["S", "2a", 0, 0.3478, 0.9954], ["S", "2b", 0.5, 0.1542, 0.9765], ["S", "2b", 0.5, 0.3389, 0.2894], ["S", "4c", 0.2469, 0.1003, 0.3036], ["S", "4c", 0.2659, 0.3944, 0.6524]], "relaxed_in": "r²SCAN+rVV10", "starting_structure": "a calculated one from the Materials Project"}, "values": {"electron_mass_mₑ": 0.8, "electron_masses_by_direction_mₑ": {"along a": 0.36, "along b": 1.2, "along c": 4.7}, "electron_density_of_states_mass_mₑ": 1.3, "effective_density_of_conduction_states_at_300_K_per_cm3": 3.8e+19, "conduction_bottom_at": "Γ", "distance_to_the_next_conduction_band_eV": 0.05, "hole_mass_mₑ": 1.3, "hole_masses_by_direction_mₑ": {"along a": 0.67, "along b": 2.1, "along c": 3.2}, "hole_density_of_states_mass_mₑ": 4.9, "effective_density_of_valence_states_at_300_K_per_cm3": 2.8e+20, "valence_top_at": "Γ", "distance_to_the_next_valence_band_eV": 0.0}, "ground_state": {"method": "r²SCAN+rVV10", "program": "dft", "energy_above_hull_meV_per_atom": 10, "magnetic_order": "none"}, "run_times": {"this_property": ["r²SCAN+rVV10 single point with band energies, 6 runs (28 atoms, 18 k-points): from 23 s (bands at 20 k-points) to 2.5 min (bands at 320 k-points) on 16 vCPUs (AMD EPYC), summing to 10 min.", "r²SCAN+rVV10 single point with band energies (28 atoms, 18 k-points, bands at 1 k-point): 32 s on 4 vCPUs (AMD EPYC).", "BoltzTraP2, band interpolation and Boltzmann transport (28 atoms, 12 bands, 507 irreducible k-points): 9 s on 4 vCPUs (Intel Xeon).", "Together these used 2.8 vCPU-hours."]}}